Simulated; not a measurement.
{"formula": "La2Pd4AuAl3", "space_group": "P-4m2", "property": "plasma frequency and Fermi velocity", "method": {"name": "r²SCAN", "program": "The DFT code and BoltzTraP2 26.3.1", "known_error": "In our tests on 28 metals, its plasma frequencies missed the measured ones by 13% in the median and were mostly too high, most of all in the magnets Fe and FeSn, at 1.7 and 2.6 times the measured."}, "notes": ["BoltzTraP2 interpolated the bands from 105 irreducible k-points. The sums over the Fermi surface are at 300 K, without spin–orbit coupling. The plasma frequency is Drude's, unscreened. All electrons are taken to have one mean free path λ, which isn't calculated. Correlations that make electrons heavier are left out."], "structure": {"cell": {"a": 4.297, "c": 10.823}, "sites": [["La", "2g", 0, 0.5, 0.2544], ["Pd", "1a", 0, 0, 0], ["Pd", "1b", 0.5, 0.5, 0], ["Pd", "2g", 0, 0.5, 0.6536], ["Au", "1c", 0.5, 0.5, 0.5], ["Al", "1d", 0, 0, 0.5], ["Al", "2g", 0, 0.5, 0.8835]], "relaxed_in": "r²SCAN", "starting_structure": "a calculated one from the Alexandria database"}, "values": {"plasma_frequency_eV": 4.44, "rms_fermi_velocity_1e5_m_per_s": 5.33, "resistivity_times_mean_free_path_1e-16_ohm_m2": 14.0, "lowest_plasma_frequency_eV": 3.02, "highest_plasma_frequency_eV": 5.0, "resistivity_times_mean_free_path_along_best_axis_1e-16_ohm_m2": 10.9, "resistivity_times_mean_free_path_along_worst_axis_1e-16_ohm_m2": 32.8}, "ground_state": {"method": "r²SCAN", "program": "dft", "energy_above_hull_meV_per_atom": 84, "magnetic_order": "none"}, "notes_on_the_results": {"notes": ["The plasma frequency is 5.00 eV in the ab plane and 3.02 along c, with a root mean square of 4.44. On their own k-mesh, these sums have 0.53 states per eV and atom at the Fermi level.", "The resistivity times λ is 10.9 × 10⁻¹⁶ Ω m² in the ab plane and 32.8 along c, with a harmonic mean of 14.0."]}, "run_times": {"this_property": ["r²SCAN single point with band energies (10 atoms, 256 k-points, bands at 50 k-points): 19 s on 4 vCPUs (AMD EPYC).", "r²SCAN single point with band energies, 2 runs (10 atoms, 256 k-points): 12 s (bands at 105 k-points) and 25 s (bands at 320 k-points) on 16 vCPUs (AMD EPYC).", "BoltzTraP2, band interpolation and Boltzmann transport, 2 runs (10 atoms, 9 bands): 9 s (50 irreducible k-points) and 10 s (105 irreducible k-points) on 4 vCPUs (Intel Xeon).", "Together these used 12 vCPU-minutes."]}}